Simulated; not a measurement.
{"formula": "Zn3N2", "space_group": "Ia-3", "property": "Seebeck coefficient against doping and temperature", "of": {"carriers": "electrons"}, "method": {"name": "Boltzmann equation at a constant relaxation time, on r²SCAN's bands with spin–orbit coupling", "program": "Our DFT code and BoltzTraP2 26.3.1", "known_error": "In our tests on six undoped semimetals at 300 K, it had the wrong sign in four, and missed the measured coefficients by 9 to 177 μV/K. In later tests with our DFT code on ScAs and WSi₂, whose bands overlap by over 1 eV, it had the right signs, and missed their small coefficients by up to 7 μV/K. In our tests on 18 doped crystals with gaps under 1 eV in r²SCAN, it missed 76 measured coefficients by 24 μV/K in the median, and nine in ten by under 100."}, "notes": ["BoltzTraP2 interpolated the bands from 99 k-points that symmetry leaves distinct, and misses further points near the edges by about 2 meV.", "The undoped values hang on the gap, and the coefficient above all on the assumption that electrons and holes have the same relaxation time.", "Each mass is that of one parabolic band with as many electrons and the same conductivity or Seebeck coefficient. Those are of the electrons alone, and count the undoped crystal's own among them.", "While one sign of carrier conducts, the coefficient depends on how the relaxation time changes with energy, and not on its length. The second set of values has scattering in proportion to the density of states, which in doped crystals missed measurements by more, nearly always falling short, and sometimes had the wrong sign.", "Doping only moves the Fermi level in the static crystal's bands, which is crude at 10²¹ per cm³. Phonon drag and polarons are left out, and whether the crystal can be so doped or so heated isn't calculated."], "caution": "Some of these results are doubtful; see the notes after them.", "structure": {"cell": {"a": 9.716}, "sites": [["Zn", "48e", 0.0997, 0.1484, 0.6234], ["N", "8a", 0, 0, 0], ["N", "24d", 0.2706, 0, 0.25]], "relaxed_in": "r²SCAN", "starting_structure": "a calculated one from the Materials Project"}, "values": {"net_doping_per_cm3": [1e+18, 1e+19, 1e+20, 1e+21], "seebeck_coefficient_microvolt_per_K": {"300 K": [-100, -43, null, null], "600 K": [-96, -85, null, null], "900 K": [-78, -94, null, null]}, "seebeck_coefficient_with_scattering_by_density_of_states_microvolt_per_K": {"300 K": [-25, -2, null, null], "600 K": [-34, -9, null, null], "900 K": [-29, -18, null, null]}, "conductivity_over_relaxation_time_1e18_per_ohm_m_s": {"300 K": [0.54, 2.8, null, null], "600 K": [1.2, 2.7, null, null], "900 K": [2.5, 3.2, null, null]}, "undoped_seebeck_coefficient_microvolt_per_K": {"300 K": -135, "600 K": -90, "900 K": -75}, "undoped_seebeck_coefficient_with_scattering_by_density_of_states_microvolt_per_K": {"300 K": -84, "600 K": -39, "900 K": -31}, "undoped_conductivity_over_relaxation_time_1e18_per_ohm_m_s": {"300 K": 0.2, "600 K": 1.1, "900 K": 2.4}, "undoped_carriers_of_each_sign_per_cm3": {"300 K": 2.8e+17, "600 K": 2.8e+18, "900 K": 8.9e+18}, "fermi_level_above_the_conduction_band_bottom_eV": {"300 K": [0.1, 0.28, null, null], "600 K": [0.15, 0.27, null, null], "900 K": [0.22, 0.28, null, null]}, "conductivity_mass_in_electron_masses": {"300 K": [0.054, 0.1, null, null], "600 K": [0.081, 0.11, null, null], "900 K": [0.11, 0.13, null, null]}, "seebeck_mass_in_electron_masses": {"300 K": [0.037, 0.068, null, null], "600 K": [0.054, 0.072, null, null], "900 K": [0.076, 0.083, null, null]}, "highest_power_factor_over_relaxation_time_1e10_W_per_m_K2_s": {"300 K": 0.55, "600 K": 2.0, "900 K": 4.3}, "doping_at_that_power_factor_per_cm3": {"300 K": 2e+18, "600 K": 4e+19, "900 K": 5e+19}, "seebeck_coefficient_at_that_power_factor_microvolt_per_K": {"300 K": -74, "600 K": -54, "900 K": -75}, "with_a_coefficient_of_at_least_100_microvolt_per_K": {"highest_power_factor_over_relaxation_time_1e10_W_per_m_K2_s": {"300 K": 0.54, "600 K": 1.5}, "doping_at_that_power_factor_per_cm3": {"300 K": 1e+18, "600 K": 4e+18}, "seebeck_coefficient_at_that_power_factor_microvolt_per_K": {"300 K": -101, "600 K": -100}}, "gap_of_these_bands_eV": 0.1}, "ground_state": {"method": "r²SCAN", "program": "our DFT code", "energy_above_hull_meV_per_atom": 0, "magnetic_order": "none"}, "notes_on_the_results": {"notes": ["The undoped crystal's own electrons and holes change the coefficient by 10 μV/K or more up to 10¹⁸ per cm³ at 600 K and up to 10¹⁹ at 900 K, and the second set's often at heavier doping and lower temperature too. Those values hang on the gap, and on giving electrons and holes the same relaxation time. r²SCAN usually makes a gap too narrow. HSE06 gives these bands a gap of 0.93 eV.", "The bands have a gap of 0.10 eV, against a gap of 0.12 eV without spin–orbit coupling. A narrow gap or an overlap can change much with the method, and these results with it.", "Within 0.3 eV of their bottom, the conduction bands have minima at Γ (one valley).", "A null Seebeck coefficient at one doping is where the Fermi level would lie over 0.5 eV beyond the gap, which wasn't calculated.", "The highest power factor is sought among the dopings of 10¹⁷ to 10²¹ per cm³ that give the coefficient the carriers' own sign, and leave the Fermi level within 0.5 eV of the gap. At 900 K it is still rising at one of those limits. At 300, 600 and 900 K its coefficient is under 100 μV/K in size, so the carriers' own conduction of heat would leave a poor thermoelectric.", "The remaining notes are on the crystal's structure and ground state.", "Only estimates put some other structures of this formula higher, so one may still be lower. They rest partly on a stored DFT result in ABINIT's r²SCAN, shifted by a fit to the scale of our DFT code's r²SCAN, and partly on a structure that a learned potential relaxed, and DFT didn't.", "In r²SCAN, a gap as narrow as this crystal's is often half the real one, or less."]}, "run_times": {"this_property": ["Our DFT code, r²SCAN+SOC single point with band energies, 4 runs (40 atoms, 4×4×4 k-mesh): from 49 s (bands at 11 k-points) to 2.0 min (bands at 57 k-points) on 16 vCPUs (Intel Xeon), summing to 5.4 min.", "BoltzTraP2, band interpolation and Boltzmann transport (40 atoms, 16 bands, 99 irreducible k-points): 4 s on 4 vCPUs (AMD EPYC).", "BoltzTraP2, band interpolation and search for valleys (40 atoms, 16 bands, 99 irreducible k-points): 3 s on 4 vCPUs (AMD EPYC).", "Together these used 87 vCPU-minutes."]}}